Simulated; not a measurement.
{"formula": "NiV2O6·4H2O", "space_group": "C2/c", "property": "surface energy and band edges", "of": {"face": "(2 0 -1)", "termination": "O, with O at 0.17 Å and O at 0.28 Å beneath it as cut"}, "method": {"name": "r²SCAN+U (U = 2.4 eV on Ni and 1 eV on V) on a slab", "program": "dft"}, "notes": ["The cut breaks 2.7 Ni–O (2.11 Å) and 2.7 V–O (1.91 Å) bonds per nm², besides 2.7 H···O (1.73 Å) hydrogen bonds, for the two new faces together.", "With a U, the d or f electrons at a face may have several states, and no other was sought.", "The slab is bare and stoichiometric. A learned potential (PET-OMat) chose its cut and starting positions, from which r²SCAN+U relaxed it.", "The remaining notes are on the crystal's structure and ground state.", "In our tests on oxides of divalent Mn or Ni, the gap in r²SCAN with a U was mostly too narrow, by up to 1.8 eV.", "r²SCAN+U can choose the wrong magnetic order, or give one to a crystal that really has none."], "caution": "Some of these results are doubtful; see the notes after them.", "structure": {"cell": {"a": 13.422, "b": 9.599, "c": 6.849, "beta": 112.04}, "sites": [["Ni", "4c", 0.25, 0.25, 0], ["V", "8f", 0.1046, 0.0315, 0.1941], ["O", "8f", 0.059, 0.0477, 0.4257], ["O", "8f", 0.1153, 0.3337, 0.7884], ["O", "8f", 0.1269, 0.3954, 0.4157], ["O", "8f", 0.1563, 0.1833, 0.1704], ["O", "8f", 0.2083, 0.0714, 0.8234], ["H", "8f", 0.1018, 0.4296, 0.8197], ["H", "8f", 0.1131, 0.3376, 0.6433], ["H", "8f", 0.1345, 0.326, 0.3177], ["H", "8f", 0.199, 0.43, 0.4939]], "relaxed_in": "r²SCAN+U (U = 2.4 eV on Ni and 1 eV on V)", "starting_structure": "a calculated one from the Materials Project", "slab": {"atoms": 84, "thickness_A": 11.2, "surface_cell": {"a": 8.97, "b": 8.97, "gamma": 115.3}}}, "values": {"surface_energy_J_per_m2": null, "ionisation_energy_eV": null, "electron_affinity_eV": null}, "ground_state": {"method": "r²SCAN+U", "program": "dft", "energy_above_hull_meV_per_atom": 15, "magnetic_order": "antiferromagnetic", "kind_of_order_is_decided_in_this_method": false}, "notes_on_the_results": {"notes": ["More than 3.5 Å below the face, neighbouring atoms move 1.5 Å against each other as the slab relaxes, so it may no longer be a piece of this crystal. So its figures are unreliable, and none is given as a value.", "The remaining notes are on the crystal's structure and ground state.", "The magnetic order is undecided, since the lowest states are too close to rank with confidence.", "The gap depends on the order: in r²SCAN+U and on the same k-points, another state, with a net moment of 2.0 μB per formula unit, has a gap that is 0.10 eV narrower."], "on_the_method": {"known_error": "None applies, since it gives no value."}}, "run_times": {"this_property": ["The learned potential PET-OMat, first guess at the structure, which DFT may not use (42 atoms): 14 s on 4 vCPUs (AMD EPYC).", "The learned potential PET-OMat, screening and relaxations of candidate slabs, 5 runs: from 7.5 min (at most 96 atoms, 1 face) to 18 min (at most 200 atoms, 7 faces) on 16 vCPUs (AMD EPYC), summing to 60 min.", "r²SCAN+U relaxation in a fixed cell, 5 runs (spin-polarised, cell with vacuum): from 48 s (84 atoms, 6 k-points, 5 steps) to 3.1 min (126 atoms, 4 k-points, 10 steps) on 16 vCPUs, summing to 10 min.", "r²SCAN+U single point, 14 runs (spin-polarised): from 13 s (42 atoms, 36 k-points) to 13 min (126 atoms, 56 k-points, cell with vacuum) on 16 vCPUs, summing to 26 min.", "r²SCAN+U single point with band energies, 3 runs (spin-polarised): from 13 s (42 atoms, 3×3×3 k-mesh, bands at 1 k-point) to 4.5 min (126 atoms, 9 k-points, bands at 20 k-points, cell with vacuum) on 16 vCPUs (AMD EPYC), summing to 6.8 min.", "HSE06 single point with band energies (42 atoms, 3×3×3 k-mesh, bands at 4 k-points, spin-polarised): 97 s on 16 vCPUs (AMD EPYC).", "HSE06 single point, 2 runs (84 atoms, 4 k-points, spin-polarised, cell with vacuum): 2.3 to 2.9 min each on 16 vCPUs (AMD EPYC).", "Together these used 29 vCPU-hours.", "These runs were for 4 cuts of its faces together."]}}